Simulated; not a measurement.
{"formula": "RuO3", "space_group": "P6_322", "property": "electric field gradients and quadrupole couplings", "method": {"name": "r²SCAN", "program": "dft", "known_error": "In our tests on 74 crystals, 83 quadrupole couplings of various elements lay typically 10% from the measured ones, and within 25% four times in five, though small ones can be far off."}, "notes": ["The gradients are for atoms at rest. Vzz is the tensor's principal value of largest size. A coupling is the size of eQVzz/h, for the isotope's tabulated quadrupole moment Q (Stone, IAEA, INDC(NDS)-0833, 2021)."], "caution": "Some of these results are doubtful; see the notes after them.", "structure": {"cell": {"a": 4.721, "c": 4.34}, "sites": [["Ru", "2c", "1/3", "2/3", 0.25], ["O", "6g", 0.35, 0, 0]], "relaxed_in": "r²SCAN", "starting_structure": "a calculated one from the Alexandria database"}, "values": {"sites": {"Ru": {"Vzz_1e21_V_per_m2": 0.58, "asymmetry": 0.0, "isotope": "101Ru", "quadrupole_coupling_size_MHz": 6.43, "highest_NQR_line_MHz": 1.93}, "O": {"Vzz_1e21_V_per_m2": 4.3, "asymmetry": 0.06, "Vzz_axis": "at 24° to its shortest bond (to Ru)", "isotope": "17O", "quadrupole_coupling_size_MHz": 2.66, "highest_NQR_line_MHz": 0.797}}}, "ground_state": {"method": "r²SCAN", "program": "dft", "energy_above_hull_meV_per_atom": 79, "magnetic_order": "none"}, "notes_on_the_results": {"notes": ["Among the atoms of O, Vzz lies along 6 different directions.", "By Löwdin's projections, O's p orbital along the axis of Vzz holds 1.51 electrons, and the two across it 1.58 each on average. These counts move charge from anions to cations, so they compare only between sites with like neighbours, and to about 0.03 electron. In our tests an imbalance of under 0.2 electron followed the gradient poorly.", "At Ru, a coarser mesh of k-points may change the gradient by up to a quarter, or by 0.04 × 10²¹ V/m² where it is small."]}, "run_times": {"this_property": ["r²SCAN single point with electric field gradients (8 atoms, 5,491 k-points): 12 s on 16 vCPUs (AMD EPYC).", "r²SCAN single point with electric field gradients (8 atoms, 2,940 k-points): 19 s on 4 vCPUs (AMD EPYC).", "r²SCAN single point (8 atoms, 1,452 k-points): 14 s on 4 vCPUs (AMD EPYC).", "Together these used 5.4 vCPU-minutes."]}}